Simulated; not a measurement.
{"formula": "Ir3Ga4", "space_group": "R-3m", "property": "Mössbauer parameters", "of": {"nucleus": "193Ir"}, "method": {"name": "r²SCAN", "program": "dft", "known_error": "These runs use's own PAW data, which differ from the ground state's."}, "notes": ["Spin–orbit coupling is left out, which can move the gradients at and beside Ir. In our tests it moved some heavy elements' by next to nothing, and Bi's in Bi₂Se₃ by over half."], "values": {"sites": {"Ir1": {"isomer_shift_mm_per_s": -1.54, "quadrupole_splitting_mm_per_s": -0.05, "Vzz_1e21_V_per_m2": -0.35, "asymmetry": 0, "Vzz_axis": "along c (towards a neighbouring Ga)"}, "Ir2": {"isomer_shift_mm_per_s": -0.14, "quadrupole_splitting_mm_per_s": -0.07, "Vzz_1e21_V_per_m2": -0.48, "asymmetry": 0, "Vzz_axis": "along c (towards a neighbouring Ga)"}}, "mean_isomer_shift_mm_per_s": -0.6}, "structure": {"cell": {"a": 4.238, "c": 20.368}, "sites": [["Ir", "3a", 0, 0, 0], ["Ir", "6c", 0, 0, 0.2533], ["Ga", "6c", 0, 0, 0.1304], ["Ga", "6c", 0, 0, 0.3843]], "relaxed_in": "r²SCAN", "starting_structure": "a guess, made by putting other elements into a known structure and scaling its cell"}, "ground_state": {"method": "r²SCAN", "program": "dft", "energy_above_hull_meV_per_atom": 42, "magnetic_order": "none"}, "notes_on_the_results": {"notes": ["The parameters are for atoms at rest. Velocities are for the γ ray of 73 keV. The splitting has the sign of eQVzz, for the ground level's tabulated quadrupole moment Q of +751 mb (Stone, IAEA, INDC(NDS)-0833, 2021). A site's number counts its element's sites in the structure's order.", "By Löwdin's projections in the DFT code, Ir1's d orbitals hold 8.13 electrons, and dxy + dx²−y² − (dxz + dyz)/2 − dz² is −0.01, with z along the axis of Vzz; Ir2's d orbitals hold 8.17 electrons, and dxy + dx²−y² − (dxz + dyz)/2 − dz² is −0.01, with z along the axis of Vzz. These counts move charge from anions to cations, so they compare only between sites with like neighbours, and to about 0.03 electron. A positive imbalance makes Vzz more positive, but uneven p orbitals, which aren't counted, often outweigh it.", "The isomer shift is against Ir metal, from the density at the nucleus by a straight line that is fitted to the measured shifts of 7 sites. So few sites make the known error itself unsure, and five of them are complex ions, which we calculated in salts of our own choice."]}, "run_times": {"this_property": ["r²SCAN single point with electric field gradients (7 atoms, 4,000 k-points): 76 s on 4 vCPUs (Intel Xeon).", "r²SCAN single point with electric field gradients on a coarser k-mesh as a check (7 atoms, 2,048 k-points): 35 s on 4 vCPUs (Intel Xeon).", "r²SCAN single point (7 atoms, 864 k-points): 14 s on 4 vCPUs (AMD EPYC).", "Together these used 8.3 vCPU-minutes."]}}